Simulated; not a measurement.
{"series": "On fluorides and fluorinated surfaces, AlCl(CH₃)₂ hands one CH₃ to a metal atom that has 1 already, and leaves with one of the surface's halogen atoms", "what_changes": "the surface", "about": "These values are gathered from the members' own records, and the series may have further members that aren't given here. A pair of members is compared in the methods that have both. The methods disagree on it if two put it in opposite orders, each by more than any stated margin, and it's otherwise too close to tell if one is within that margin. Signs are counted likewise. A percentage is null where the mean size is within the margin. Agreement between methods doesn't show that they're right.", "quantities": [{"quantity": "the barrier from the lowest earlier minimum on the surface to the saddle, in eV", "methods_and_checks": ["A model of a step in thermal atomic layer etching. Materials and reagents are varied systematically, so this pair needn't be a known or workable etch. A star marks what is bound to the surface. Each gas is the one written molecule, though some would condense or form dimers, as those of Al and Ga do strongly. Plane-wave PAW DFT on slabs in the DFT code, with no zero-point terms. A learned potential proposed the structures, r²SCAN+rVV10 converged them, and any other method is a single point on those. This sort missed our check against the temperatures at which chlorosilanes begin to exchange Cl for F on fluoride powders, which tests only an order. Over 14 cases, the path's highest point over the free reagent in r²SCAN+rVV10 put 16 of 22 like pairs (73%) in the measured order, where the mark was 75% and chance gives 50%. No other reagent or sort of surface was tested. Si(CH₃)₄, which doesn't react, lay above SiCl₄ on 5 of the 5 fluorides that have both values, where the mark was 5 of 6. No single step's measured barrier was found. RPBE has no dispersion term, so can put a state that dispersion binds, as it does a large adsorbed molecule, far too high. The methods' agreement is therefore also counted without it. A search with twice the effort and another seed led DFT to a highest saddle or a product over 0.1 eV lower in 8 of 28 repeated cases (by up to 1.19 eV), and to another sort of outcome in 3. On bare oxides alone, it found a lower one in 4 of 7. "], "members": [{"member": "HfF₄(100)", "note": "F* + AlCl(CH₃)₂ → CH₃* + AlFCl(CH₃). Al goes to a bridging F of the same Hf atom. No path was found."}, {"member": "InF₃(01-12)", "note": "F* + AlCl(CH₃)₂ → CH₃* + AlFCl(CH₃). Al goes to a bridging F that isn't bonded to that In atom. The Al–F bond is already made at the path's start, and its forming may have a barrier. In r²SCAN+rVV10 this path's own products lie 1.3 eV above the saddle. Other bonds have also changed by the path's end. Another bond has changed by its saddle, so its barrier may be partly another reaction's. Other bonds changed too, so its value isn't this step's."}, {"member": "LaF₃(0001)", "note": "F* + AlCl(CH₃)₂ → CH₃* + AlFCl(CH₃). Al goes to a bridging F that isn't bonded to that La atom. The Al–F bond is already made at the path's start, and its forming may have a barrier. In r²SCAN+rVV10 this path's own products lie 0.8 eV above the saddle. Once the gas had left, the ligand moved to another atom.", "r²SCAN+rVV10": 2.11, "HSE06-D3(BJ)": 2.14, "rev-vdW-DF2": 2.06, "RPBE": 2.14, "ωB97M-V": 2.15}, {"member": "MgF₂(110)", "note": "F* + AlCl(CH₃)₂ → CH₃* + AlFCl(CH₃). Al goes to a bridging F that isn't bonded to that Mg atom. Once the gas had left, the ligand moved to another atom. Its starting surface may be metastable. The path rises with no saddle."}, {"member": "ScF₃(100) at its fivefold site", "note": "F* + AlCl(CH₃)₂ → CH₃* + AlFCl(CH₃). Al goes to a bridging F of the same Sc atom. The path starts after a move of one of the surface's F, whose barrier is unknown. In r²SCAN+rVV10 this path's own products lie 2.1 eV above the saddle. In r²SCAN+rVV10 another proposed path, which wasn't followed, has a saddle 0.2 eV lower. Its starting surface may be metastable. Its path ends far above the lowest product."}, {"member": "ZnF₂(110)", "note": "F* + AlCl(CH₃)₂ → CH₃* + AlFCl(CH₃). Al goes to a bridging F that isn't bonded to that Zn atom. The Al–F bond is already made at the path's start, and its forming may have a barrier. In r²SCAN+rVV10 this path's own products lie 0.8 eV above the saddle. No path was converged up to one of its minima, so a higher saddle may lie there. In r²SCAN+rVV10 another proposed path, which wasn't followed, has a saddle 0.7 eV lower. Once the gas had left, the ligand moved to another atom. Its own record lists a doubt. It counts from the gas bound at another site.", "r²SCAN+rVV10": 1.46, "HSE06-D3(BJ)": 1.55, "rev-vdW-DF2": 1.42, "RPBE": 1.65, "ωB97M-V": 1.44}, {"member": "fluorinated bixbyite In₂O₃(111), with 3.4 F per nm²", "note": "F* + AlCl(CH₃)₂ → CH₃* + AlFCl(CH₃). Al goes to a bridging F that isn't bonded to that In atom. Once the gas had left, the ligand moved to another atom. Its starting surface may be metastable. No saddle was found on its path, and the barrier is unknown."}, {"member": "fluorinated monoclinic HfO₂(-111), with 18.3 F per nm²", "note": "F* + AlCl(CH₃)₂ → CH₃* + AlFCl(CH₃). Al goes to a bridging F that isn't bonded to that Hf atom. The path also pulls the metal atom from its site. The Al–F bond is already made at the path's start, and its forming may have a barrier. In r²SCAN+rVV10 this path's own products lie 1.4 eV above the saddle. No path was converged up to one of its minima, so a higher saddle may lie there. Its own record lists a doubt. It counts from the gas bound at another site.", "r²SCAN+rVV10": 1.44, "HSE06-D3(BJ)": 1.4, "rev-vdW-DF2": 1.19, "RPBE": 0.46, "ωB97M-V": 1.54}, {"member": "fluorinated monoclinic ZrO₂(-111), with 18.0 F per nm²", "note": "F* + AlCl(CH₃)₂ → CH₃* + AlFCl(CH₃). Al goes to a bridging F of the same Zr atom. No path was found."}, {"member": "fluorinated wurtzite ZnO(10-10), with 11.9 F per nm²", "note": "F* + AlCl(CH₃)₂ → CH₃* + AlFCl(CH₃). Al goes to a bridging F of the same Zn atom. It's on the prepared surface, which can rebuild to a lower form. Before this step the metal atom has already moved 4.5 Å from its site. The path rises with no saddle."}, {"member": "fluorinated α-Al₂O₃(0001), with 10.2 F per nm²", "note": "F* + AlCl(CH₃)₂ → CH₃* + AlFCl(CH₃). Al goes to a terminal F that isn't bonded to that Al atom. A learned potential found a lower route with no saddle. The Al–F bond is already made at the path's start, and its forming may have a barrier. No path was converged up to one of its minima, so a higher saddle may lie there. Once the gas had left, the ligand moved to another atom. Its path's highest saddle is another motion's."}, {"member": "fluorinated α-Al₂O₃(0001), with 15.3 F per nm²", "note": "F* + AlCl(CH₃)₂ → CH₃* + AlFCl(CH₃). Al goes to a bridging F of the same Al atom. The path also pulls the metal atom from its site. In r²SCAN+rVV10 this path's own products lie 0.6 eV above the saddle. Other bonds have also changed by the path's end. Another bond has changed by its saddle, so its barrier may be partly another reaction's. In r²SCAN+rVV10 another proposed path, which wasn't followed, has a saddle 0.6 eV lower. Other bonds changed too, so its value isn't this step's."}, {"member": "fluorinated β-Ga₂O₃(010), with 11.6 F per nm²", "note": "F* + AlCl(CH₃)₂ → CH₃* + AlFCl(CH₃). Al goes to a terminal F that isn't bonded to that Ga atom. The Al–F bond is already made at the path's start, and its forming may have a barrier. No path was converged up to one of its minima, so a higher saddle may lie there. In r²SCAN+rVV10 another proposed path, which wasn't followed, has a saddle 0.3 eV lower. Once the gas had left, the ligand moved to another atom. It's on the prepared surface, which can rebuild to a lower form. Its own record lists a doubt. It counts from the gas bound at another site.", "r²SCAN+rVV10": 2.0, "HSE06-D3(BJ)": 1.84, "rev-vdW-DF2": 1.72, "RPBE": 1.39, "ωB97M-V": 1.95}, {"member": "α-AlF₃(01-12) at its fivefold site", "note": "F* + AlCl(CH₃)₂ → CH₃* + AlFCl(CH₃). Al goes to a bridging F that isn't bonded to that Al atom. In r²SCAN+rVV10 this path's own products lie 2.2 eV above the saddle. DFT also followed a path whose top lies 2.75 eV lower. No path was converged up to one of its minima, so a higher saddle may lie there. Once the gas had left, the ligand moved to another atom. Its starting surface may be metastable. Only a part of the step has a saddle."}, {"member": "α-AlF₃(01-12) at its sixfold site", "note": "F* + AlCl(CH₃)₂ → CH₃* + AlFCl(CH₃). Al goes to a bridging F of the same Al atom. In r²SCAN+rVV10 this path's own products lie 2.2 eV above the saddle. Its path ends far above the lowest product."}, {"member": "α-AlF₃(01-12) with one added AlF₃ unit", "note": "F* + AlCl(CH₃)₂ → CH₃* + AlFCl(CH₃). Al goes to a bridging F of the same Al atom. The Al–F bond is already made at the path's start, and its forming may have a barrier. In r²SCAN+rVV10 this path's own products lie 1.1 eV above the saddle. No path was converged up to one of its minima, so a higher saddle may lie there. Only a part of the step has a saddle."}, {"member": "β-ZrF₄(100)", "note": "F* + AlCl(CH₃)₂ → CH₃* + AlFCl(CH₃). Al goes to a terminal F that isn't bonded to that Zr atom. Another pose relaxed to a reacted state, so there may be an easier way. The Al–F bond is already made at the path's start, and its forming may have a barrier. In r²SCAN+rVV10 this path's own products lie 1.6 eV above the saddle. No path was converged up to one of its minima, so a higher saddle may lie there. Its own record lists a doubt. It counts from the gas bound at another site. ", "r²SCAN+rVV10": 1.07, "HSE06-D3(BJ)": 1.25, "rev-vdW-DF2": 1.12, "RPBE": 1.53, "ωB97M-V": 1.07}], "agreement": {"margin": 0.03, "all methods but RPBE": {"on_each_member's_sign": {"agree": 5, "disagree": 0}, "on_each_pair's_order": {"agree": 9, "disagree": 1}}, "all methods": {"on_each_member's_sign": {"agree": 5, "disagree": 0}, "on_each_pair's_order": {"agree": 6, "disagree": 4}}, "HSE06-D3(BJ) against r²SCAN+rVV10": {"on_each_member's_sign": {"agree": 5, "disagree": 0}, "on_each_pair's_order": {"agree": 9, "disagree": 0, "too_close_to_tell": 1}, "mean_difference": 0.02, "mean_absolute_difference_as_percent_of_the_mean_size": 6.2, "mean_absolute_difference_in_changes_between_members_as_percent_of_their_mean_size": 30.7}, "rev-vdW-DF2 against r²SCAN+rVV10": {"on_each_member's_sign": {"agree": 5, "disagree": 0}, "on_each_pair's_order": {"agree": 9, "disagree": 0, "too_close_to_tell": 1}, "mean_difference": -0.114, "mean_absolute_difference_as_percent_of_the_mean_size": 8.3, "mean_absolute_difference_in_changes_between_members_as_percent_of_their_mean_size": 33.0}, "ωB97M-V against r²SCAN+rVV10": {"on_each_member's_sign": {"agree": 5, "disagree": 0}, "on_each_pair's_order": {"agree": 9, "disagree": 0, "too_close_to_tell": 1}, "mean_difference": 0.014, "mean_absolute_difference_as_percent_of_the_mean_size": 2.6, "mean_absolute_difference_in_changes_between_members_as_percent_of_their_mean_size": 13.6}, "RPBE against r²SCAN+rVV10": {"on_each_member's_sign": {"agree": 5, "disagree": 0}, "on_each_pair's_order": {"agree": 6, "disagree": 3, "too_close_to_tell": 1}, "mean_difference": -0.182, "mean_absolute_difference_as_percent_of_the_mean_size": 28.1, "mean_absolute_difference_in_changes_between_members_as_percent_of_their_mean_size": 139.4}}}, {"quantity": "the largest rise on the whole way from the reactants to the products, any desorption included, in eV", "methods_and_checks": ["A model of a step in thermal atomic layer etching. Materials and reagents are varied systematically, so this pair needn't be a known or workable etch. A star marks what is bound to the surface. Each gas is the one written molecule, though some would condense or form dimers, as those of Al and Ga do strongly. Plane-wave PAW DFT on slabs in the DFT code, with no zero-point terms. A learned potential proposed the structures, r²SCAN+rVV10 converged them, and any other method is a single point on those. This sort missed our check against the temperatures at which chlorosilanes begin to exchange Cl for F on fluoride powders, which tests only an order. Over 14 cases, the path's highest point over the free reagent in r²SCAN+rVV10 put 16 of 22 like pairs (73%) in the measured order, where the mark was 75% and chance gives 50%. No other reagent or sort of surface was tested. Si(CH₃)₄, which doesn't react, lay above SiCl₄ on 5 of the 5 fluorides that have both values, where the mark was 5 of 6. No single step's measured barrier was found. RPBE has no dispersion term, so can put a state that dispersion binds, as it does a large adsorbed molecule, far too high. The methods' agreement is therefore also counted without it. A search with twice the effort and another seed led DFT to a highest saddle or a product over 0.1 eV lower in 8 of 28 repeated cases (by up to 1.19 eV), and to another sort of outcome in 3. On bare oxides alone, it found a lower one in 4 of 7. "], "members": [{"member": "HfF₄(100)", "note": "F* + AlCl(CH₃)₂ → CH₃* + AlFCl(CH₃). Al goes to a bridging F of the same Hf atom. No path was found."}, {"member": "InF₃(01-12)", "note": "F* + AlCl(CH₃)₂ → CH₃* + AlFCl(CH₃). Al goes to a bridging F that isn't bonded to that In atom. The Al–F bond is already made at the path's start, and its forming may have a barrier. In r²SCAN+rVV10 this path's own products lie 1.3 eV above the saddle. Other bonds have also changed by the path's end. Another bond has changed by its saddle, so its barrier may be partly another reaction's. Other bonds changed too, so its value isn't this step's."}, {"member": "LaF₃(0001)", "note": "F* + AlCl(CH₃)₂ → CH₃* + AlFCl(CH₃). Al goes to a bridging F that isn't bonded to that La atom. The Al–F bond is already made at the path's start, and its forming may have a barrier. In r²SCAN+rVV10 this path's own products lie 0.8 eV above the saddle. Once the gas had left, the ligand moved to another atom.", "r²SCAN+rVV10": 2.89, "HSE06-D3(BJ)": 2.91, "rev-vdW-DF2": 2.53, "RPBE": 2.14, "ωB97M-V": 2.86}, {"member": "MgF₂(110)", "note": "F* + AlCl(CH₃)₂ → CH₃* + AlFCl(CH₃). Al goes to a bridging F that isn't bonded to that Mg atom. Once the gas had left, the ligand moved to another atom. The path was followed only to where the leaving halogen is still bonded to the surface, so a saddle may follow, and the rise may be larger. Its starting surface may be metastable. No saddle was found on its path. Its own record lists a doubt.", "r²SCAN+rVV10": 3.02, "HSE06-D3(BJ)": 3.02, "rev-vdW-DF2": 2.71, "RPBE": 1.98, "ωB97M-V": 2.94}, {"member": "ScF₃(100) at its fivefold site", "note": "F* + AlCl(CH₃)₂ → CH₃* + AlFCl(CH₃). Al goes to a bridging F of the same Sc atom. The path starts after a move of one of the surface's F, whose barrier is unknown. In r²SCAN+rVV10 this path's own products lie 2.1 eV above the saddle. In r²SCAN+rVV10 another proposed path, which wasn't followed, has a saddle 0.2 eV lower. Its starting surface may be metastable. Its path ends far above the lowest product."}, {"member": "ZnF₂(110)", "note": "F* + AlCl(CH₃)₂ → CH₃* + AlFCl(CH₃). Al goes to a bridging F that isn't bonded to that Zn atom. The Al–F bond is already made at the path's start, and its forming may have a barrier. In r²SCAN+rVV10 this path's own products lie 0.8 eV above the saddle. No path was converged up to one of its minima, so a higher saddle may lie there. In r²SCAN+rVV10 another proposed path, which wasn't followed, has a saddle 0.7 eV lower. Once the gas had left, the ligand moved to another atom. Its rise runs up to a product that has a lower form."}, {"member": "fluorinated bixbyite In₂O₃(111), with 3.4 F per nm²", "note": "F* + AlCl(CH₃)₂ → CH₃* + AlFCl(CH₃). Al goes to a bridging F that isn't bonded to that In atom. Once the gas had left, the ligand moved to another atom. Its starting surface may be metastable. No saddle was found on its path, and the barrier is unknown."}, {"member": "fluorinated monoclinic HfO₂(-111), with 18.3 F per nm²", "note": "F* + AlCl(CH₃)₂ → CH₃* + AlFCl(CH₃). Al goes to a bridging F that isn't bonded to that Hf atom. The path also pulls the metal atom from its site. The Al–F bond is already made at the path's start, and its forming may have a barrier. In r²SCAN+rVV10 this path's own products lie 1.4 eV above the saddle. No path was converged up to one of its minima, so a higher saddle may lie there. Its path ends far above the lowest product."}, {"member": "fluorinated monoclinic ZrO₂(-111), with 18.0 F per nm²", "note": "F* + AlCl(CH₃)₂ → CH₃* + AlFCl(CH₃). Al goes to a bridging F of the same Zr atom. No path was found."}, {"member": "fluorinated wurtzite ZnO(10-10), with 11.9 F per nm²", "note": "F* + AlCl(CH₃)₂ → CH₃* + AlFCl(CH₃). Al goes to a bridging F of the same Zn atom. It's on the prepared surface, which can rebuild to a lower form. Its starting surface lies 0.2 eV above its lowest form. Before this step the metal atom has already moved 4.5 Å from its site. In r²SCAN+rVV10 it is the leaving molecule's desorption (with any later settling of the surface), after the exchange, from the most strongly bound state that was found, into which no path was calculated. Along the path alone it's 1.84 eV. It runs up to products 0.2 eV above their lowest form. No saddle was found on its path. Its own record lists a doubt.", "r²SCAN+rVV10": 2.22, "HSE06-D3(BJ)": 1.98, "rev-vdW-DF2": 1.76, "RPBE": 0.88}, {"member": "fluorinated α-Al₂O₃(0001), with 10.2 F per nm²", "note": "F* + AlCl(CH₃)₂ → CH₃* + AlFCl(CH₃). Al goes to a terminal F that isn't bonded to that Al atom. A learned potential found a lower route with no saddle. The Al–F bond is already made at the path's start, and its forming may have a barrier. No path was converged up to one of its minima, so a higher saddle may lie there. Once the gas had left, the ligand moved to another atom. Its path's highest saddle is another motion's."}, {"member": "fluorinated α-Al₂O₃(0001), with 15.3 F per nm²", "note": "F* + AlCl(CH₃)₂ → CH₃* + AlFCl(CH₃). Al goes to a bridging F of the same Al atom. The path also pulls the metal atom from its site. In r²SCAN+rVV10 this path's own products lie 0.6 eV above the saddle. Other bonds have also changed by the path's end. Another bond has changed by its saddle, so its barrier may be partly another reaction's. In r²SCAN+rVV10 another proposed path, which wasn't followed, has a saddle 0.6 eV lower. Its path ends far above the lowest product."}, {"member": "fluorinated β-Ga₂O₃(010), with 11.6 F per nm²", "note": "F* + AlCl(CH₃)₂ → CH₃* + AlFCl(CH₃). Al goes to a terminal F that isn't bonded to that Ga atom. The Al–F bond is already made at the path's start, and its forming may have a barrier. No path was converged up to one of its minima, so a higher saddle may lie there. In r²SCAN+rVV10 another proposed path, which wasn't followed, has a saddle 0.3 eV lower. Once the gas had left, the ligand moved to another atom. A rearrangement probably hides the desorption's cost, so it may be far too low. It's on the prepared surface, which can rebuild to a lower form. In r²SCAN+rVV10 it is the leaving molecule's desorption (with any later settling of the surface), after the exchange, from the most strongly bound state that a separate search found, into which no path was calculated. Along the path alone it's 2.00 eV. Its own record lists a doubt.", "r²SCAN+rVV10": 2.27, "HSE06-D3(BJ)": 2.01, "rev-vdW-DF2": 1.74, "RPBE": 1.39}, {"member": "α-AlF₃(01-12) at its fivefold site", "note": "No reliable value was found."}, {"member": "α-AlF₃(01-12) at its sixfold site", "note": "F* + AlCl(CH₃)₂ → CH₃* + AlFCl(CH₃). Al goes to a bridging F of the same Al atom. In r²SCAN+rVV10 this path's own products lie 2.2 eV above the saddle. Its path ends far above the lowest product."}, {"member": "α-AlF₃(01-12) with one added AlF₃ unit", "note": "F* + AlCl(CH₃)₂ → CH₃* + AlFCl(CH₃). Al goes to a bridging F of the same Al atom. The Al–F bond is already made at the path's start, and its forming may have a barrier. In r²SCAN+rVV10 this path's own products lie 1.1 eV above the saddle. No path was converged up to one of its minima, so a higher saddle may lie there. Only a part of the step has a saddle, so this path may rise further. Its own record lists a doubt.", "r²SCAN+rVV10": 3.03, "HSE06-D3(BJ)": 2.89, "rev-vdW-DF2": 2.62, "RPBE": 1.67, "ωB97M-V": 2.94}, {"member": "β-ZrF₄(100)", "note": "F* + AlCl(CH₃)₂ → CH₃* + AlFCl(CH₃). Al goes to a terminal F that isn't bonded to that Zr atom. Another pose relaxed to a reacted state, so there may be an easier way. The Al–F bond is already made at the path's start, and its forming may have a barrier. In r²SCAN+rVV10 this path's own products lie 1.6 eV above the saddle. No path was converged up to one of its minima, so a higher saddle may lie there. Its path ends far above the lowest product."}]}, {"quantity": "the saddle's energy from the gas, in eV", "methods_and_checks": ["A model of a step in thermal atomic layer etching. Materials and reagents are varied systematically, so this pair needn't be a known or workable etch. A star marks what is bound to the surface. Each gas is the one written molecule, though some would condense or form dimers, as those of Al and Ga do strongly. Plane-wave PAW DFT on slabs in the DFT code, with no zero-point terms. A learned potential proposed the structures, r²SCAN+rVV10 converged them, and any other method is a single point on those. This sort missed our check against the temperatures at which chlorosilanes begin to exchange Cl for F on fluoride powders, which tests only an order. Over 14 cases, the path's highest point over the free reagent in r²SCAN+rVV10 put 16 of 22 like pairs (73%) in the measured order, where the mark was 75% and chance gives 50%. No other reagent or sort of surface was tested. Si(CH₃)₄, which doesn't react, lay above SiCl₄ on 5 of the 5 fluorides that have both values, where the mark was 5 of 6. No single step's measured barrier was found. RPBE has no dispersion term, so can put a state that dispersion binds, as it does a large adsorbed molecule, far too high. The methods' agreement is therefore also counted without it. A search with twice the effort and another seed led DFT to a highest saddle or a product over 0.1 eV lower in 8 of 28 repeated cases (by up to 1.19 eV), and to another sort of outcome in 3. On bare oxides alone, it found a lower one in 4 of 7. "], "members": [{"member": "HfF₄(100)", "note": "F* + AlCl(CH₃)₂ → CH₃* + AlFCl(CH₃). Al goes to a bridging F of the same Hf atom. No path was found."}, {"member": "InF₃(01-12)", "note": "F* + AlCl(CH₃)₂ → CH₃* + AlFCl(CH₃). Al goes to a bridging F that isn't bonded to that In atom. The Al–F bond is already made at the path's start, and its forming may have a barrier. In r²SCAN+rVV10 this path's own products lie 1.3 eV above the saddle. Other bonds have also changed by the path's end. Another bond has changed by its saddle, so its barrier may be partly another reaction's. Other bonds changed too, so its value isn't this step's."}, {"member": "LaF₃(0001)", "note": "F* + AlCl(CH₃)₂ → CH₃* + AlFCl(CH₃). Al goes to a bridging F that isn't bonded to that La atom. The Al–F bond is already made at the path's start, and its forming may have a barrier. In r²SCAN+rVV10 this path's own products lie 0.8 eV above the saddle. Once the gas had left, the ligand moved to another atom.", "r²SCAN+rVV10": 0.21, "HSE06-D3(BJ)": 0.2, "rev-vdW-DF2": 0.49, "RPBE": 1.61, "ωB97M-V": 0.26}, {"member": "MgF₂(110)", "note": "F* + AlCl(CH₃)₂ → CH₃* + AlFCl(CH₃). Al goes to a bridging F that isn't bonded to that Mg atom. Once the gas had left, the ligand moved to another atom. Its starting surface may be metastable. The path rises with no saddle."}, {"member": "ScF₃(100) at its fivefold site", "note": "F* + AlCl(CH₃)₂ → CH₃* + AlFCl(CH₃). Al goes to a bridging F of the same Sc atom. The path starts after a move of one of the surface's F, whose barrier is unknown. In r²SCAN+rVV10 this path's own products lie 2.1 eV above the saddle. In r²SCAN+rVV10 another proposed path, which wasn't followed, has a saddle 0.2 eV lower. Its starting surface may be metastable. Its path ends far above the lowest product."}, {"member": "ZnF₂(110)", "note": "F* + AlCl(CH₃)₂ → CH₃* + AlFCl(CH₃). Al goes to a bridging F that isn't bonded to that Zn atom. The Al–F bond is already made at the path's start, and its forming may have a barrier. In r²SCAN+rVV10 this path's own products lie 0.8 eV above the saddle. No path was converged up to one of its minima, so a higher saddle may lie there. In r²SCAN+rVV10 another proposed path, which wasn't followed, has a saddle 0.7 eV lower. Once the gas had left, the ligand moved to another atom. Its own record lists a doubt.", "r²SCAN+rVV10": -0.76, "HSE06-D3(BJ)": -0.6, "rev-vdW-DF2": -0.48, "RPBE": 0.7, "ωB97M-V": -0.7}, {"member": "fluorinated bixbyite In₂O₃(111), with 3.4 F per nm²", "note": "F* + AlCl(CH₃)₂ → CH₃* + AlFCl(CH₃). Al goes to a bridging F that isn't bonded to that In atom. Once the gas had left, the ligand moved to another atom. Its starting surface may be metastable. No saddle was found on its path, and the barrier is unknown."}, {"member": "fluorinated monoclinic HfO₂(-111), with 18.3 F per nm²", "note": "F* + AlCl(CH₃)₂ → CH₃* + AlFCl(CH₃). Al goes to a bridging F that isn't bonded to that Hf atom. The path also pulls the metal atom from its site. The Al–F bond is already made at the path's start, and its forming may have a barrier. In r²SCAN+rVV10 this path's own products lie 1.4 eV above the saddle. No path was converged up to one of its minima, so a higher saddle may lie there. Its own record lists a doubt.", "r²SCAN+rVV10": -0.08, "HSE06-D3(BJ)": -0.26, "rev-vdW-DF2": -0.04, "RPBE": 0.43, "ωB97M-V": -0.01}, {"member": "fluorinated monoclinic ZrO₂(-111), with 18.0 F per nm²", "note": "F* + AlCl(CH₃)₂ → CH₃* + AlFCl(CH₃). Al goes to a bridging F of the same Zr atom. No path was found."}, {"member": "fluorinated wurtzite ZnO(10-10), with 11.9 F per nm²", "note": "F* + AlCl(CH₃)₂ → CH₃* + AlFCl(CH₃). Al goes to a bridging F of the same Zn atom. It's on the prepared surface, which can rebuild to a lower form. Before this step the metal atom has already moved 4.5 Å from its site. The path rises with no saddle."}, {"member": "fluorinated α-Al₂O₃(0001), with 10.2 F per nm²", "note": "F* + AlCl(CH₃)₂ → CH₃* + AlFCl(CH₃). Al goes to a terminal F that isn't bonded to that Al atom. A learned potential found a lower route with no saddle. The Al–F bond is already made at the path's start, and its forming may have a barrier. No path was converged up to one of its minima, so a higher saddle may lie there. Once the gas had left, the ligand moved to another atom. Its path's highest saddle is another motion's."}, {"member": "fluorinated α-Al₂O₃(0001), with 15.3 F per nm²", "note": "F* + AlCl(CH₃)₂ → CH₃* + AlFCl(CH₃). Al goes to a bridging F of the same Al atom. The path also pulls the metal atom from its site. In r²SCAN+rVV10 this path's own products lie 0.6 eV above the saddle. Other bonds have also changed by the path's end. Another bond has changed by its saddle, so its barrier may be partly another reaction's. In r²SCAN+rVV10 another proposed path, which wasn't followed, has a saddle 0.6 eV lower. Other bonds changed too, so its value isn't this step's."}, {"member": "fluorinated β-Ga₂O₃(010), with 11.6 F per nm²", "note": "F* + AlCl(CH₃)₂ → CH₃* + AlFCl(CH₃). Al goes to a terminal F that isn't bonded to that Ga atom. The Al–F bond is already made at the path's start, and its forming may have a barrier. No path was converged up to one of its minima, so a higher saddle may lie there. In r²SCAN+rVV10 another proposed path, which wasn't followed, has a saddle 0.3 eV lower. Once the gas had left, the ligand moved to another atom. It's on the prepared surface, which can rebuild to a lower form. Its own record lists a doubt.", "r²SCAN+rVV10": -0.2, "HSE06-D3(BJ)": -0.08, "rev-vdW-DF2": 0.02, "RPBE": 1.15, "ωB97M-V": -0.2}, {"member": "α-AlF₃(01-12) at its fivefold site", "note": "F* + AlCl(CH₃)₂ → CH₃* + AlFCl(CH₃). Al goes to a bridging F that isn't bonded to that Al atom. In r²SCAN+rVV10 this path's own products lie 2.2 eV above the saddle. DFT also followed a path whose top lies 2.75 eV lower. No path was converged up to one of its minima, so a higher saddle may lie there. Once the gas had left, the ligand moved to another atom. Its starting surface may be metastable. Only a part of the step has a saddle."}, {"member": "α-AlF₃(01-12) at its sixfold site", "note": "F* + AlCl(CH₃)₂ → CH₃* + AlFCl(CH₃). Al goes to a bridging F of the same Al atom. In r²SCAN+rVV10 this path's own products lie 2.2 eV above the saddle. Its path ends far above the lowest product."}, {"member": "α-AlF₃(01-12) with one added AlF₃ unit", "note": "F* + AlCl(CH₃)₂ → CH₃* + AlFCl(CH₃). Al goes to a bridging F of the same Al atom. The Al–F bond is already made at the path's start, and its forming may have a barrier. In r²SCAN+rVV10 this path's own products lie 1.1 eV above the saddle. No path was converged up to one of its minima, so a higher saddle may lie there. Only a part of the step has a saddle."}, {"member": "β-ZrF₄(100)", "note": "F* + AlCl(CH₃)₂ → CH₃* + AlFCl(CH₃). Al goes to a terminal F that isn't bonded to that Zr atom. Another pose relaxed to a reacted state, so there may be an easier way. The Al–F bond is already made at the path's start, and its forming may have a barrier. In r²SCAN+rVV10 this path's own products lie 1.6 eV above the saddle. No path was converged up to one of its minima, so a higher saddle may lie there. Its own record lists a doubt. ", "r²SCAN+rVV10": -0.7, "HSE06-D3(BJ)": -0.44, "rev-vdW-DF2": -0.27, "RPBE": 1.31, "ωB97M-V": -0.67}], "agreement": {"margin": 0.03, "all methods but RPBE": {"on_each_member's_sign": {"agree": 3, "disagree": 0, "too_close_to_tell": 2}, "on_each_pair's_order": {"agree": 8, "disagree": 1, "too_close_to_tell": 1}}, "all methods": {"on_each_member's_sign": {"agree": 1, "disagree": 4}, "on_each_pair's_order": {"agree": 5, "disagree": 4, "too_close_to_tell": 1}}, "HSE06-D3(BJ) against r²SCAN+rVV10": {"on_each_member's_sign": {"agree": 5, "disagree": 0}, "on_each_pair's_order": {"agree": 9, "disagree": 1}, "mean_difference": 0.07, "mean_absolute_difference_as_percent_of_the_mean_size": 37.4, "mean_absolute_difference_in_changes_between_members_as_percent_of_their_mean_size": 41.0}, "rev-vdW-DF2 against r²SCAN+rVV10": {"on_each_member's_sign": {"agree": 4, "disagree": 0, "too_close_to_tell": 1}, "on_each_pair's_order": {"agree": 9, "disagree": 1}, "mean_difference": 0.25, "mean_absolute_difference_as_percent_of_the_mean_size": 64.1, "mean_absolute_difference_in_changes_between_members_as_percent_of_their_mean_size": 32.8}, "ωB97M-V against r²SCAN+rVV10": {"on_each_member's_sign": {"agree": 4, "disagree": 0, "too_close_to_tell": 1}, "on_each_pair's_order": {"agree": 9, "disagree": 0, "too_close_to_tell": 1}, "mean_difference": 0.042, "mean_absolute_difference_as_percent_of_the_mean_size": 10.8, "mean_absolute_difference_in_changes_between_members_as_percent_of_their_mean_size": 6.6}, "RPBE against r²SCAN+rVV10": {"on_each_member's_sign": {"agree": 1, "disagree": 4}, "on_each_pair's_order": {"agree": 6, "disagree": 4}, "mean_difference": 1.35, "mean_absolute_difference_as_percent_of_the_mean_size": 345.1, "mean_absolute_difference_in_changes_between_members_as_percent_of_their_mean_size": 121.5}}}, {"quantity": "the adsorption energy, in eV", "methods_and_checks": ["A model of a step in thermal atomic layer etching. Materials and reagents are varied systematically, so this pair needn't be a known or workable etch. A star marks what is bound to the surface. Each gas is the one written molecule, though some would condense or form dimers, as those of Al and Ga do strongly. Plane-wave PAW DFT on slabs in the DFT code, with no zero-point terms. A learned potential proposed the structures, r²SCAN+rVV10 converged them, and any other method is a single point on those. This sort missed our check against the temperatures at which chlorosilanes begin to exchange Cl for F on fluoride powders, which tests only an order. Over 14 cases, the path's highest point over the free reagent in r²SCAN+rVV10 put 16 of 22 like pairs (73%) in the measured order, where the mark was 75% and chance gives 50%. No other reagent or sort of surface was tested. Si(CH₃)₄, which doesn't react, lay above SiCl₄ on 5 of the 5 fluorides that have both values, where the mark was 5 of 6. No single step's measured barrier was found. RPBE has no dispersion term, so can put a state that dispersion binds, as it does a large adsorbed molecule, far too high. The methods' agreement is therefore also counted without it. A search with twice the effort and another seed led DFT to a highest saddle or a product over 0.1 eV lower in 8 of 28 repeated cases (by up to 1.19 eV), and to another sort of outcome in 3. On bare oxides alone, it found a lower one in 4 of 7. "], "members": [{"member": "HfF₄(100)", "note": "F* + AlCl(CH₃)₂ → CH₃* + AlFCl(CH₃). The gas is bound as an adduct, by its Al to the surface's F. Its own record lists a doubt.", "r²SCAN+rVV10": -1.83, "HSE06-D3(BJ)": -1.72, "rev-vdW-DF2": -1.43, "RPBE": -0.25, "ωB97M-V": -1.79}, {"member": "InF₃(01-12)", "note": "F* + AlCl(CH₃)₂ → CH₃* + AlFCl(CH₃). The gas is bound as an adduct, by its Al to the surface's F. Its own record lists a doubt.", "r²SCAN+rVV10": -2.45, "HSE06-D3(BJ)": -2.38, "rev-vdW-DF2": -2.14, "RPBE": -1.2, "ωB97M-V": -2.36}, {"member": "LaF₃(0001)", "note": "F* + AlCl(CH₃)₂ → CH₃* + AlFCl(CH₃). The gas is bound as an adduct, by its Al to the surface's F. Once the gas had left, the ligand moved to another atom.", "r²SCAN+rVV10": -1.9, "HSE06-D3(BJ)": -1.94, "rev-vdW-DF2": -1.57, "RPBE": -0.53, "ωB97M-V": -1.89}, {"member": "MgF₂(110)", "note": "F* + AlCl(CH₃)₂ → CH₃* + AlFCl(CH₃). The gas is bound as an adduct, by its Al to the surface's F. Once the gas had left, the ligand moved to another atom. Its starting surface may be metastable. Its own record lists a doubt.", "r²SCAN+rVV10": -1.99, "HSE06-D3(BJ)": -2.02, "rev-vdW-DF2": -1.69, "RPBE": -0.85, "ωB97M-V": -1.93}, {"member": "ScF₃(100) at its fivefold site", "note": "F* + AlCl(CH₃)₂ → CH₃* + AlFCl(CH₃). The gas is bound as an adduct, by its Al to the surface's F. Its starting surface lies 0.1 eV above its lowest form. Its starting surface may be metastable. Its own record lists a doubt.", "r²SCAN+rVV10": -2.38, "HSE06-D3(BJ)": -2.25, "rev-vdW-DF2": -1.95, "RPBE": -0.89, "ωB97M-V": -2.36}, {"member": "ZnF₂(110)", "note": "F* + AlCl(CH₃)₂ → CH₃* + AlFCl(CH₃). The gas is bound as an adduct, by its Al to the surface's F. Once the gas had left, the ligand moved to another atom. Its own record lists a doubt.", "r²SCAN+rVV10": -2.22, "HSE06-D3(BJ)": -2.15, "rev-vdW-DF2": -1.9, "RPBE": -0.95, "ωB97M-V": -2.14}, {"member": "fluorinated bixbyite In₂O₃(111), with 3.4 F per nm²", "note": "F* + AlCl(CH₃)₂ → CH₃* + AlFCl(CH₃). The gas is bound as an adduct, by its Al to the surface's F. Once the gas had left, the ligand moved to another atom. Its starting surface may be metastable. Its own record lists a doubt.", "HSE06-D3(BJ)": -2.48, "rev-vdW-DF2": -2.04, "RPBE": -1.15}, {"member": "fluorinated monoclinic HfO₂(-111), with 18.3 F per nm²", "note": "F* + AlCl(CH₃)₂ → CH₃* + AlFCl(CH₃). The gas is bound as an adduct, by its Al to the surface's F. Its own record lists a doubt.", "r²SCAN+rVV10": -1.52, "HSE06-D3(BJ)": -1.66, "rev-vdW-DF2": -1.22, "RPBE": -0.03, "ωB97M-V": -1.54}, {"member": "fluorinated monoclinic ZrO₂(-111), with 18.0 F per nm²", "note": "F* + AlCl(CH₃)₂ → CH₃* + AlFCl(CH₃). The gas is bound as an adduct, by its Al to the surface's F. Its own record lists a doubt.", "r²SCAN+rVV10": -1.49, "HSE06-D3(BJ)": -1.69, "rev-vdW-DF2": -1.25, "RPBE": -0.09, "ωB97M-V": -1.54}, {"member": "fluorinated wurtzite ZnO(10-10), with 11.9 F per nm²", "note": "F* + AlCl(CH₃)₂ → CH₃* + AlFCl(CH₃). The gas is bound as an adduct, by its Al to the surface's F. It's on the prepared surface, which can rebuild to a lower form. Its starting surface lies 0.2 eV above its lowest form. Before this step the metal atom has already moved 4.5 Å from its site. Its own record lists a doubt.", "r²SCAN+rVV10": -2.07, "HSE06-D3(BJ)": -2.14, "rev-vdW-DF2": -1.84, "RPBE": -1.03}, {"member": "fluorinated α-Al₂O₃(0001), with 10.2 F per nm²", "note": "F* + AlCl(CH₃)₂ → CH₃* + AlFCl(CH₃). The gas is bound as an adduct, by its Al to the surface's F. Once the gas had left, the ligand moved to another atom. Its own record lists a doubt.", "r²SCAN+rVV10": -1.69, "HSE06-D3(BJ)": -1.71, "rev-vdW-DF2": -1.47, "RPBE": -0.65, "ωB97M-V": -1.68}, {"member": "fluorinated α-Al₂O₃(0001), with 15.3 F per nm²", "note": "F* + AlCl(CH₃)₂ → CH₃* + AlFCl(CH₃). Its own record lists a doubt.", "r²SCAN+rVV10": -0.46, "HSE06-D3(BJ)": -0.56, "rev-vdW-DF2": -0.39, "RPBE": 0.23, "ωB97M-V": -0.49}, {"member": "fluorinated β-Ga₂O₃(010), with 11.6 F per nm²", "note": "F* + AlCl(CH₃)₂ → CH₃* + AlFCl(CH₃). The gas is bound as an adduct, by its Al to the surface's F. Once the gas had left, the ligand moved to another atom. It's on the prepared surface, which can rebuild to a lower form. Its own record lists a doubt.", "HSE06-D3(BJ)": -1.93, "rev-vdW-DF2": -1.69, "RPBE": -0.24, "ωB97M-V": -2.14}, {"member": "α-AlF₃(01-12) at its fivefold site", "note": "F* + AlCl(CH₃)₂ → CH₃* + AlFCl(CH₃). The gas is bound as an adduct, by its Al to the surface's F. Once the gas had left, the ligand moved to another atom. Its starting surface may be metastable. Its own record lists a doubt.", "r²SCAN+rVV10": -2.34, "HSE06-D3(BJ)": -2.26, "rev-vdW-DF2": -2.04, "RPBE": -1.17, "ωB97M-V": -2.29}, {"member": "α-AlF₃(01-12) at its sixfold site", "note": "F* + AlCl(CH₃)₂ → CH₃* + AlFCl(CH₃). The gas is bound as an adduct, by its Al to the surface's F. Its own record lists a doubt.", "r²SCAN+rVV10": -2.18, "HSE06-D3(BJ)": -2.1, "rev-vdW-DF2": -1.87, "RPBE": -0.89, "ωB97M-V": -2.14}, {"member": "α-AlF₃(01-12) with one added AlF₃ unit", "note": "F* + AlCl(CH₃)₂ → CH₃* + AlFCl(CH₃). The gas is bound as an adduct, by its Al to the surface's F. Its own record lists a doubt.", "r²SCAN+rVV10": -2.26, "HSE06-D3(BJ)": -2.17, "rev-vdW-DF2": -1.93, "RPBE": -0.98, "ωB97M-V": -2.19}, {"member": "β-ZrF₄(100)", "note": "F* + AlCl(CH₃)₂ → CH₃* + AlFCl(CH₃). The gas is bound as an adduct, by its Al to the surface's F. Its own record lists a doubt.", "r²SCAN+rVV10": -1.77, "HSE06-D3(BJ)": -1.69, "rev-vdW-DF2": -1.38, "RPBE": -0.22, "ωB97M-V": -1.73}]}, {"quantity": "the reaction energy, in eV", "methods_and_checks": ["A model of a step in thermal atomic layer etching. Materials and reagents are varied systematically, so this pair needn't be a known or workable etch. A star marks what is bound to the surface. Each gas is the one written molecule, though some would condense or form dimers, as those of Al and Ga do strongly. Plane-wave PAW DFT on slabs in the DFT code, with no zero-point terms. A learned potential proposed the structures, r²SCAN+rVV10 converged them, and any other method is a single point on those. This sort missed our check against the temperatures at which chlorosilanes begin to exchange Cl for F on fluoride powders, which tests only an order. Over 14 cases, the path's highest point over the free reagent in r²SCAN+rVV10 put 16 of 22 like pairs (73%) in the measured order, where the mark was 75% and chance gives 50%. No other reagent or sort of surface was tested. Si(CH₃)₄, which doesn't react, lay above SiCl₄ on 5 of the 5 fluorides that have both values, where the mark was 5 of 6. No single step's measured barrier was found. RPBE has no dispersion term, so can put a state that dispersion binds, as it does a large adsorbed molecule, far too high. The methods' agreement is therefore also counted without it. A search with twice the effort and another seed led DFT to a highest saddle or a product over 0.1 eV lower in 8 of 28 repeated cases (by up to 1.19 eV), and to another sort of outcome in 3. On bare oxides alone, it found a lower one in 4 of 7. "], "members": [{"member": "HfF₄(100)", "note": "F* + AlCl(CH₃)₂ → CH₃* + AlFCl(CH₃). The forms with several ligands are from one search alone. The surface after is in the lowest form that was found with the ligand on that atom, and not the path's own. With 2 CH₃, a form with a ligand on a neighbouring atom may lie lower. Its own record lists a doubt.", "r²SCAN+rVV10": 0.61, "rev-vdW-DF2": 0.61, "RPBE": 0.8, "HSE06-D3(BJ)": 0.61, "ωB97M-V": 0.57}, {"member": "InF₃(01-12)", "note": "F* + AlCl(CH₃)₂ → CH₃* + AlFCl(CH₃). Other bonds changed too, so its value isn't this step's."}, {"member": "LaF₃(0001)", "note": "F* + AlCl(CH₃)₂ → CH₃* + AlFCl(CH₃). Once the gas had left, the ligand moved to another atom.", "r²SCAN+rVV10": 0.99, "HSE06-D3(BJ)": 0.97, "rev-vdW-DF2": 0.97, "RPBE": 1.12, "ωB97M-V": 0.97}, {"member": "MgF₂(110)", "note": "F* + AlCl(CH₃)₂ → CH₃* + AlFCl(CH₃). Once the gas had left, the ligand moved to another atom. A first search with the ligand held on the reacting atom put it 0.6 eV higher in r²SCAN+rVV10. Its starting surface may be metastable. Its own record lists a doubt.", "r²SCAN+rVV10": 1.03, "HSE06-D3(BJ)": 1.0, "rev-vdW-DF2": 1.01, "RPBE": 1.13, "ωB97M-V": 1.01}, {"member": "ScF₃(100) at its fivefold site", "note": "F* + AlCl(CH₃)₂ → CH₃* + AlFCl(CH₃). Its starting surface may be metastable. The surfaces before and after are each in the lowest form that was found with the ligand on that atom, and not the path's own. With 2 CH₃, a form with a ligand on a neighbouring atom may lie lower. r²SCAN+rVV10 chose those forms, and in RPBE the path's own starting surface is lower. Its own record lists a doubt.", "r²SCAN+rVV10": 0.71, "rev-vdW-DF2": 0.69, "RPBE": 0.78, "HSE06-D3(BJ)": 0.69, "ωB97M-V": 0.72}, {"member": "ZnF₂(110)", "note": "F* + AlCl(CH₃)₂ → CH₃* + AlFCl(CH₃). The surface after is in the lowest form that was found with the ligand on that atom, and not the path's own. In that form, a ligand is mainly bonded to a neighbouring Zn atom. Its own record lists a doubt.", "r²SCAN+rVV10": -0.23, "rev-vdW-DF2": -0.37, "RPBE": -0.24, "HSE06-D3(BJ)": -0.22, "ωB97M-V": -0.18}, {"member": "fluorinated bixbyite In₂O₃(111), with 3.4 F per nm²", "note": "F* + AlCl(CH₃)₂ → CH₃* + AlFCl(CH₃). Once the gas had left, the ligand moved to another atom. A first search with the ligand held on the reacting atom put it 2.0 eV higher in r²SCAN+rVV10. Its starting surface may be metastable. Its own record lists a doubt.", "r²SCAN+rVV10": -0.31, "HSE06-D3(BJ)": -0.42, "rev-vdW-DF2": -0.4, "RPBE": -0.25, "ωB97M-V": -0.34}, {"member": "fluorinated monoclinic HfO₂(-111), with 18.3 F per nm²", "note": "F* + AlCl(CH₃)₂ → CH₃* + AlFCl(CH₃). The forms with several ligands are from one search alone. The surface after is in the lowest form that was found with the ligand on that atom, and not the path's own. r²SCAN+rVV10 chose that product, and in RPBE the path's own is lower. Its own record lists a doubt.", "r²SCAN+rVV10": 0.82, "rev-vdW-DF2": 0.75, "RPBE": 0.94, "HSE06-D3(BJ)": 0.66, "ωB97M-V": 0.82}, {"member": "fluorinated monoclinic ZrO₂(-111), with 18.0 F per nm²", "note": "F* + AlCl(CH₃)₂ → CH₃* + AlFCl(CH₃). Its own record lists a doubt.", "r²SCAN+rVV10": 0.77, "HSE06-D3(BJ)": 0.6, "rev-vdW-DF2": 0.69, "RPBE": 0.86, "ωB97M-V": 0.77}, {"member": "fluorinated wurtzite ZnO(10-10), with 11.9 F per nm²", "note": "F* + AlCl(CH₃)₂ → CH₃* + AlFCl(CH₃). It's on the prepared surface, which can rebuild to a lower form. Before this step the metal atom has already moved 4.5 Å from its site. The surfaces before and after are each in the lowest form that was found with the ligand on that atom, and not the path's own. In that form the metal atom has moved by 5.8 Å, and the value includes that. In that form, 1 of the surface's own O has changed site. That state's energy includes this, on which the methods can differ much. Its own record lists a doubt.", "r²SCAN+rVV10": -0.24, "rev-vdW-DF2": -0.23, "RPBE": -0.16, "HSE06-D3(BJ)": -0.29}, {"member": "fluorinated α-Al₂O₃(0001), with 10.2 F per nm²", "note": "F* + AlCl(CH₃)₂ → CH₃* + AlFCl(CH₃). Once the gas had left, the ligand moved to another atom. A first search with the ligand held on the reacting atom put it 2.0 eV higher in r²SCAN+rVV10. Its own record lists a doubt.", "r²SCAN+rVV10": -0.23, "HSE06-D3(BJ)": -0.26, "rev-vdW-DF2": -0.27, "RPBE": -0.18, "ωB97M-V": -0.27}, {"member": "fluorinated α-Al₂O₃(0001), with 15.3 F per nm²", "note": "F* + AlCl(CH₃)₂ → CH₃* + AlFCl(CH₃). The forms with several ligands are from one search alone. The surface after is in the lowest form that was found with the ligand on that atom, and not the path's own. Its own record lists a doubt.", "r²SCAN+rVV10": 1.28, "rev-vdW-DF2": 1.2, "RPBE": 1.45, "HSE06-D3(BJ)": 1.18, "ωB97M-V": 1.23}, {"member": "fluorinated β-Ga₂O₃(010), with 11.6 F per nm²", "note": "F* + AlCl(CH₃)₂ → CH₃* + AlFCl(CH₃). Once the gas had left, the ligand moved to another atom. A first search with the ligand held on the reacting atom put it 1.8 eV higher in r²SCAN+rVV10. It's on the prepared surface, which can rebuild to a lower form. Its own record lists a doubt.", "r²SCAN+rVV10": -1.25, "HSE06-D3(BJ)": -1.28, "rev-vdW-DF2": -1.33, "RPBE": -1.17, "ωB97M-V": -1.3}, {"member": "α-AlF₃(01-12) at its fivefold site", "note": "No reliable value was found."}, {"member": "α-AlF₃(01-12) at its sixfold site", "note": "F* + AlCl(CH₃)₂ → CH₃* + AlFCl(CH₃). The forms with several ligands are from one search alone. The surface after is in the lowest form that was found with the ligand on that atom, and not the path's own. With 2 CH₃, a form with a ligand on a neighbouring atom may lie lower. Its own record lists a doubt. ", "r²SCAN+rVV10": 1.18, "rev-vdW-DF2": 1.0, "RPBE": 0.96, "HSE06-D3(BJ)": 1.07, "ωB97M-V": 1.15}, {"member": "α-AlF₃(01-12) with one added AlF₃ unit", "note": "F* + AlCl(CH₃)₂ → CH₃* + AlFCl(CH₃). Its own record lists a doubt.", "r²SCAN+rVV10": 0.5, "HSE06-D3(BJ)": 0.38, "rev-vdW-DF2": 0.28, "RPBE": 0.1, "ωB97M-V": 0.42}, {"member": "β-ZrF₄(100)", "note": "F* + AlCl(CH₃)₂ → CH₃* + AlFCl(CH₃). The forms with several ligands are from one search alone. The surface after is in the lowest form that was found with the ligand on that atom, and not the path's own. With 2 CH₃, a form with a ligand on a neighbouring atom may lie lower. Its own record lists a doubt.", "r²SCAN+rVV10": 0.61, "rev-vdW-DF2": 0.61, "RPBE": 0.76, "HSE06-D3(BJ)": 0.6, "ωB97M-V": 0.58}], "agreement": {"margin": 0.03, "all methods but RPBE": {"on_each_member's_sign": {"agree": 15, "disagree": 0}, "on_each_pair's_order": {"agree": 93, "disagree": 3, "too_close_to_tell": 9}}, "all methods": {"on_each_member's_sign": {"agree": 15, "disagree": 0}, "on_each_pair's_order": {"agree": 90, "disagree": 5, "too_close_to_tell": 10}}, "rev-vdW-DF2 against r²SCAN+rVV10": {"on_each_member's_sign": {"agree": 15, "disagree": 0}, "on_each_pair's_order": {"agree": 97, "disagree": 0, "too_close_to_tell": 8}, "mean_difference": -0.0687, "mean_absolute_difference_as_percent_of_the_mean_size": 9.8, "mean_absolute_difference_in_changes_between_members_as_percent_of_their_mean_size": 9.6}, "HSE06-D3(BJ) against r²SCAN+rVV10": {"on_each_member's_sign": {"agree": 15, "disagree": 0}, "on_each_pair's_order": {"agree": 96, "disagree": 1, "too_close_to_tell": 8}, "mean_difference": -0.0633, "mean_absolute_difference_as_percent_of_the_mean_size": 9.0, "mean_absolute_difference_in_changes_between_members_as_percent_of_their_mean_size": 8.5}, "ωB97M-V against r²SCAN+rVV10": {"on_each_member's_sign": {"agree": 14, "disagree": 0}, "on_each_pair's_order": {"agree": 89, "disagree": 0, "too_close_to_tell": 2}, "mean_difference": -0.0236, "mean_absolute_difference_as_percent_of_the_mean_size": 4.3, "mean_absolute_difference_in_changes_between_members_as_percent_of_their_mean_size": 4.5}, "RPBE against r²SCAN+rVV10": {"on_each_member's_sign": {"agree": 15, "disagree": 0}, "on_each_pair's_order": {"agree": 94, "disagree": 2, "too_close_to_tell": 9}, "mean_difference": 0.044, "mean_absolute_difference_as_percent_of_the_mean_size": 17.8, "mean_absolute_difference_in_changes_between_members_as_percent_of_their_mean_size": 18.8}}}]}